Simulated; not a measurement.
{"formula": "DyNiGa2", "space_group": "Cmcm", "property": "electric field gradients and quadrupole couplings", "method": {"name": "r²SCAN", "program": "our DFT code", "known_error": "In our tests on 74 crystals, 83 quadrupole couplings of various elements lay typically 10% from the measured ones, and within 25% four times in five, though small ones can be far off."}, "notes": ["The gradients are for atoms at rest. Vzz is the tensor's principal value of largest size. A coupling is the size of eQVzz/h, for the isotope's tabulated quadrupole moment Q (Stone, IAEA, INDC(NDS)-0833, 2021).", "The gradient at Ni is less sure than the known error says. In our repeats of gradients over 0.3 × 10²¹ V/m² that passed our other checks, our DFT code's and VASP's sizes differed by over a quarter at 17 of 48 sites of Ni and 12 of 44 of Ir, against 4% of all others.", "In our tests on five metals of lanthanides with 4f in the core, each relaxed in both codes, our DFT code's and VASP's gradients at atoms other than the lanthanide and Pt differed by up to a quarter, and small ones and their asymmetries by more.", "Any hyperfine field from the 4f moments of Dy is left out.", "The remaining notes are on the crystal's structure and ground state.", "Dy is calculated as trivalent, with its 4f electrons held in the core, so their moment and levels are left out. Its PAW file is pslibrary's, regenerated with an added f projector that was set by agreement with VASP."], "caution": "Some of these results are doubtful; see the notes after them.", "values": {"sites": {"Dy": {"Vzz_1e21_V_per_m2": null}, "Ni": {"Vzz_1e21_V_per_m2": 3.3, "asymmetry": 0.59, "isotope": "61Ni", "quadrupole_coupling_size_MHz": 12.9, "highest_NQR_line_MHz": 6.83}, "Ga": {"Vzz_1e21_V_per_m2": 6.52, "asymmetry": 0.09, "Vzz_axis": "along b", "isotope": "69Ga", "quadrupole_coupling_size_MHz": 26.9, "highest_NQR_line_MHz": 13.5}}}, "structure": {"cell": {"a": 4.071, "b": 10.095, "c": 6.603}, "sites": [["Dy", "4c", 0, 0.0699, 0.25], ["Ni", "4c", 0, 0.7888, 0.25], ["Ga", "8f", 0, 0.3526, 0.0546]], "relaxed_in": "r²SCAN", "starting_structure": "a calculated one from the Materials Project"}, "ground_state": {"method": "r²SCAN", "program": "our DFT code", "energy_above_hull_meV_per_atom": 0, "magnetic_order_without_4f_moments": "none"}, "notes_on_the_results": {"notes": ["In 10²¹ V/m², Vzz comes out as +10.2 (asymmetry 1.00) at Dy. That isn't given as a value, since the 4f electrons are frozen as a round shell, which leaves out their own gradient.", "Among the atoms of Ga, Vzz lies along 2 different directions.", "By Löwdin's projections, Ga's p orbital along the axis of Vzz holds 0.72 electrons, and the two across it 0.84 each on average. These counts move charge from anions to cations, so they compare only between sites with like neighbours, and to about 0.03 electron. In our tests an imbalance of under 0.2 electron followed the gradient poorly.", "At Ni, a coarser mesh of k-points may change the gradient by up to a quarter, or by 0.04 × 10²¹ V/m² where it is small.", "Where the asymmetry is near 1, Vzz's sign and axis say little."]}, "run_times": {"this_property": ["Our DFT code, r²SCAN single point with electric field gradients, 2 runs (8 atoms): 17 s (1,536 k-points) and 27 s (2,880 k-points) on 16 vCPUs (AMD EPYC).", "Our DFT code, r²SCAN single point (8 atoms, 640 k-points): 30 s on 4 vCPUs (AMD EPYC).", "Together these used 14 vCPU-minutes."]}}